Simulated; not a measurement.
{"fragment": "Ru(Me-amd)2(CO)2", "formula": "RuC10H18N4O2", "covered_by": "CH3*, 8 in the cell, or 5.0 a nm²", "abbreviations": {"Me-amd": "N,N'-dimethylacetamidinate, C4H9N2"}, "face": "Ru(0001)", "about": "Part of a network of reactions for the thermal atomic layer deposition of Ru on itself. The slab was cut from the crystal at rev-vdW-DF2's lattice (a = 2.711, c = 4.276 Å), and is 6.4 Å thick, with its lowest 50% of atoms held. In rev-vdW-DF2's tests of this slab with Cl, CO and an adatom, a finer k-mesh than the energies' moved an energy of adsorption by up to 0.01 eV (0.5%), a wider cell (where the site was the same) by 0.01 eV (0.6%), and more held layers by 0.07 eV (3.3%), where the percentages are of those energies' mean size.", "method": "Plane-wave PAW DFT in our DFT code. rev-vdW-DF2 made the structures and vibrations, from starts that learned potentials proposed, and r²SCAN+rVV10, optB88-vdW and RPBE are single points on those structures. optB88-vdW is close kin to rev-vdW-DF2, so their agreement shows little. RPBE has no dispersion, so it binds large fragments too weakly, to the slab and to each other. A star marks what is adsorbed. Energies are electronic, with no zero-point energy unless they say so. PET-MAD ran with D3 dispersion. The slab is Ru100, with its lowest 50 atoms held, in a cell of 1.59 nm² by 27.5 Å, with a dipole correction. Its k-mesh is 2×2 shifted for structures and 3×3 shifted for energies, which are extrapolated from a Gaussian smearing of 0.2 eV. Each energy had a search for lower electronic states. rev-vdW-DF2's also tested for a magnet, and the other methods have spin only where it found one. In a bond or a structure the slab's atoms are marked (s) and the layer's (l), and z is from the slab's highest atom under the layer alone. Atoms count as bonded within 1.22 times the sum of their covalent radii plus 0.1 Å, and hollows of different stacking aren't told apart. Wavenumbers are with the slab held still, so by the reduced mass the stretch of a bond to one of its atoms is too low, by up to about half where that atom is much the lighter. The layer is held still too, so the stretch of a heavy atom's bond to one of its light atoms can be several times too low. The layer's copies are spectators, and whatever the equation names is added to them. Every structure has that same count, which stay whole on the slab but are arranged anew, and its energy is taken against the layer alone, as its own search arranged it, which needn't be the lowest way. What is added can squeeze the spectators into the rest of a small cell, which can cost more than on a wide face at this coverage. Only a metal atom that is added, bare or in a complex, may bond to spectators, and not if one of its ligands is their like. Any other bond to one counts as another species, and so as another step. Whether such a layer would form, or last at a process's temperature, isn't tested here.", "the_layer_alone_in_rev-vdW-DF2": {"copies_by_their_bonds": {"C to 3 Ru": 8}}, "known_errors": ["Against 9 binding energies of H, O and small molecules on Ru, Rh and Ir, derived from measurements, the mean absolute error was 0.33 eV (29% of the mean size) in rev-vdW-DF2, 0.49 (43%) in r²SCAN+rVV10, 0.33 (29%) in optB88-vdW and 0.29 (25%) in RPBE. In rev-vdW-DF2, all of them were too strong. RPBE's error is mostly that of NH₃ and two alkanes, which it binds too weakly or not at all. In rev-vdW-DF2, 7 differences between them of over 0.2 eV (0.61 on average) were 25% off, and 100% had the right sign. So rev-vdW-DF2 missed our pass mark (0.2 eV and 25%, with differences under 50% off and 85% right in sign). Trends between faces are barely tested. No measured case had a halogen, a precursor or a large ligand, or was on Mo or a compound.", "In all 26 whole reactions that were checked against tabulated enthalpies (of metal halides, carbonyls and RuO₄), all four methods put the way from the gaseous precursor to the film too far uphill, by a mean 1.6 to 1.9 eV a molecule (47% to 57% of the mean size). Their spread doesn't show this error, and how it's shared among the steps is unknown.", "That check is of clean faces. Among spectators only two values were checked, water's binding among O on Ru and CO's barrier to burning among O on Rh (with 0.44 of a layer, against the measured 0.5), and the mean absolute error was 0.18 eV (20% of the mean size) in rev-vdW-DF2, 0.33 (37%) in r²SCAN+rVV10, 0.18 (21%) in optB88-vdW and 0.27 (30%) in RPBE. These are too few for a pass.", "A lower arrangement may exist. A fragment that is no step's reactant has seldom had such a start.", "Of 161 random states and tops on covered faces, a search twice as long from another seed found one lower by over 0.1 eV for 29 (18%), by 1.12 eV at most, and only a higher one for 25. It found one for 1 of the 2 that had none.", "In 14 random cases with no spin in the narrower cells, VASP's r²SCAN+rVV10 gave the saddles' heights over their two ends within 0.008 eV of this program's on average (1.0% of their mean size), and 0.04 eV at worst."], "search": "The learned potential PET-MAD relaxed 56 starts, and then 32 changes to the lowest. The starts brought the free molecule down onto the layer or into a hole in it, or took its poses from the clean face, so a lower form may lie behind a barrier. One more had DFT's state on the clean face, held while the spectators settled. Another learned potential relaxed the lowest again. DFT relaxed 6 of the proposed structures.", "reaction": "Ru(Me-amd)2(CO)2(g) → Ru(Me-amd)2(CO)2*", "its_energy_eV": {"covered": {"rev-vdW-DF2": -2.15, "r²SCAN+rVV10": -2.63, "optB88-vdW": -2.44, "RPBE": 1.7, "range": "4.33 eV, 194% of their mean size (0.48 eV without RPBE)", "signs": "differ, but only by RPBE's"}, "clean": {"rev-vdW-DF2": -4.72, "r²SCAN+rVV10": -5.53, "optB88-vdW": -4.61, "RPBE": -0.78}}, "rise_from_the_clean_face_eV": {"rev-vdW-DF2": 2.57, "r²SCAN+rVV10": 2.89, "optB88-vdW": 2.17, "RPBE": 2.49, "range": "0.72 eV, 28% of their mean size (0.72 eV without RPBE)", "signs": "agree"}, "in_rev-vdW-DF2": {"bonded": "Ru to 3 Ru; N to 1 Ru; C to 3 Ru (×2); O to 1 Ru (×2)", "bonded_on_the_clean_face": "Ru to 2 Ru; N to 1 Ru (×3); H to 1 Ru; N to 2 Ru; C to 1 Ru", "bonds_to_the_slab_Å": {"Ru1–Ru(s)": [2.75, 2.81, 2.92], "N27–Ru(s)": [2.24], "C32–Ru(s)": [2.12, 2.15, 2.23], "O33–Ru(s)": [2.15], "C34–Ru(s)": [2.07, 2.17, 2.19], "O35–Ru(s)": [2.15]}, "own_bonds_Å": {"Ru1–N6": 2.09, "C2–N6": 1.44, "N6–C7": 1.33, "C7–C8": 1.5, "Ru1–N12": 2.19, "C7–N12": 1.33, "N12–C13": 1.45, "Ru1–N21": 2.1, "C17–N21": 1.44, "N21–C22": 1.29, "C22–C23": 1.49, "Ru1–N27": 2.25, "C22–N27": 1.43, "N27–C28": 1.48, "Ru1–C32": 2.04, "C32–O33": 1.27, "Ru1–C34": 2.04, "C34–O35": 1.27}, "bader_charge_e": -1.08, "bader_charges_e": {"Ru1": 1.03, "C2": 0.36, "N6": -1.1, "C7": 1.05, "C8": 0.01, "N12": -1.09, "C13": 0.35, "C17": 0.35, "N21": -1.15, "C22": 0.97, "C23": -0.0, "N27": -0.97, "C28": 0.3, "C32": 0.3, "O33": -1.06, "C34": 0.29, "O35": -1.07}, "work_function_eV": {"the_layer_alone": 3.79, "with_it": 3.37}, "wavenumbers_cm-1": "65 68 76 83 89 108 115 116 123 128 140 146 152 165 167 186 201 213 217 236 239 256 265 291 302 320 328 346 355 359 365 374 375 382 392 411 416 509 510 548 555 560 575 584 625 773 790 913 932 989 1005 1010 1045 1067 1074 1087 1094 1097 1108 1108 1132 1137 1179 1225 1311 1338 1340 1345 1357 1372 1381 1383 1395 1407 1411 1414 1418 1426 1428 1430 1439 1449 1454 1460 1505 1537 1652 2867 2874 2893 2909 2934 2942 2967 2970 2970 2991 2995 3012 3014 3015 3016 3019 3045 3047", "to_the_nearest_spectators_Å": ["H30–H(l) 1.84", "H16–H(l) 2.09", "H4–H(l) 2.16"], "structure_Å": "Ru1 0.00 0.00 2.39; C2 -2.17 1.96 3.85; H3 -2.78 1.96 4.76; H4 -2.85 1.95 2.97; H5 -1.59 2.89 3.81; N6 -1.29 0.82 3.81; C7 -1.50 -0.32 4.47; C8 -2.59 -0.53 5.48; H9 -3.53 -0.78 4.96; H10 -2.76 0.36 6.08; H11 -2.34 -1.36 6.15; N12 -0.65 -1.25 4.06; C13 -0.95 -2.65 4.28; H14 -2.03 -2.84 4.39; H15 -0.43 -3.06 5.16; H16 -0.61 -3.24 3.41; C17 1.80 1.79 4.41; H18 1.36 2.68 3.94; H19 2.85 1.99 4.66; H20 1.23 1.58 5.33; N21 1.65 0.67 3.50; C22 2.52 -0.22 3.18; C23 3.91 -0.36 3.70; H24 4.07 -1.37 4.12; H25 4.13 0.38 4.49; H26 4.64 -0.23 2.88; N27 1.93 -1.15 2.27; C28 1.90 -2.47 2.93; H29 1.51 -2.38 3.95; H30 2.90 -2.92 2.97; H31 1.24 -3.14 2.34; C32 -1.66 -0.78 1.51; O33 -2.65 -1.32 2.09; C34 -0.08 1.82 1.47; O35 -0.07 2.95 2.06; Ru(s) -0.24 -1.39 0.03; Ru(s) -1.61 1.01 0.17; Ru(s) 1.14 1.00 0.02; Ru(s) 2.42 -1.30 0.09; Ru(s) -3.01 -1.35 -0.03; Ru(s) -0.23 3.40 -0.04; H(l) 4.33 -3.63 2.06; H(l) -2.02 -3.93 2.03; H(l) -2.95 3.92 2.09"}, "notes": ["Ru(Me-amd)2(CO)2* is bound differently on the clean face (Ru to 2 Ru; N to 1 Ru (×3); H to 1 Ru; N to 2 Ru; C to 1 Ru), so the two faces' values are of unlike states."], "run_times": ["a search for a fragment's layers with the learned potential PET-MAD (200 atoms): 6,570 s on 16 vCPUs (AMD EPYC).", "anneals by molecular dynamics, and relaxations with a learned potential, and not DFT (132 atoms): 77 s on one shared H100.", "relaxations with a learned potential, and not DFT, 2 runs (132 to 167 atoms): 1 to 4 s each on one shared H100.", "rev-vdW-DF2 relaxation of a slab in our DFT code, 10 runs (132 to 167 atoms): 134 to 989 s each on 16 vCPUs (AMD EPYC, Intel Xeon).", "rev-vdW-DF2 single point on a slab in our DFT code, with a search for lower electronic states, 4 runs (132 atoms): 60 to 1,192 s each on 16 vCPUs (AMD EPYC).", "a search for a fragment's poses with the learned potential PET-MAD (135 atoms): 962 s on 16 vCPUs (AMD EPYC).", "a search for a fragment's poses among spectators with the learned potential PET-MAD (167 atoms): 2,745 s on 16 vCPUs (AMD EPYC).", "a search for spectators' places around a held fragment with the learned potential PET-MAD (167 atoms): 283 s on 16 vCPUs (Intel Xeon).", "r²SCAN+rVV10 single point on a slab in our DFT code, with a search for lower electronic states, 4 runs (132 to 167 atoms): 427 to 588 s each on 16 vCPUs (AMD EPYC).", "optB88-vdW single point on a slab in our DFT code, with a search for lower electronic states, 4 runs (132 to 167 atoms): 141 to 212 s each on 16 vCPUs (AMD EPYC, Intel Xeon).", "RPBE single point on a slab in our DFT code, with a search for lower electronic states, 4 runs (132 to 167 atoms): 101 to 346 s each on 16 vCPUs (AMD EPYC, Intel Xeon).", "a run of our DFT code that needed more memory, 3 runs (132 to 167 atoms): 261 to 479 s each on 16 vCPUs (AMD EPYC).", "rev-vdW-DF2 single point on a slab in our DFT code, with a search for lower electronic states, 3 runs (132 to 167 atoms): 502 to 624 s each on 32 vCPUs (AMD EPYC, Intel Xeon).", "rev-vdW-DF2 force constants of an adsorbate by finite differences in our DFT code, 6 runs (167 atoms): 1,164 to 5,321 s each on 16 vCPUs (AMD EPYC, Intel Xeon).", "rev-vdW-DF2 relaxation with a molecule's height held in our DFT code, with the learned potential PET-MAD choosing the steps, 2 runs (167 atoms): 1,346 to 2,596 s each on 16 vCPUs (Intel Xeon)."]}